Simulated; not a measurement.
{"formula": "K2Se2", "space_group": "P-62m", "property": "lattice thermal conductivity", "of": {"temperature_K": 300}, "method": {"name": "the phonons' Boltzmann equation with three-phonon, four-phonon and isotope scattering, and wave-like tunnelling between branches, on forces from r²SCAN+rVV10", "program": "The DFT code, phono3py 4.13 and FourPhonon 1.3, with our own scripts for the force constants", "known_error": "In our tests near 300 K, some in PBEsol, crystals that were too anharmonic for this method or had imaginary modes came out at 0.3 to 4 times the measured value."}, "notes": ["An element's sites are numbered in the order in which the structure lists them.", "Wavevectors q are in the reciprocal axes of the conventional cell."], "caution": "Some of these results are doubtful; see the notes after them.", "structure": {"cell": {"a": 8.842, "c": 5.995}, "sites": [["K", "3f", 0.3146, 0, 0], ["K", "3g", 0.6489, 0, 0.5], ["Se", "2e", 0, 0, 0.2994], ["Se", "4h", "1/3", "2/3", 0.2019]], "relaxed_in": "r²SCAN+rVV10", "starting_structure": "a calculated one from the Materials Project"}, "values": {"conductivity_W_per_m_K": null}, "ground_state": {"method": "r²SCAN+rVV10", "program": "dft", "energy_above_hull_meV_per_atom": 0, "magnetic_order": "none"}, "notes_on_the_results": {"notes": ["The conductivity isn't settled, since in displacements as large as thermal motion's at 300 K the cubic forces are 31.3% of the harmonic ones, and we trust force constants of the lattice at rest only up to 30%. Its phonons' widths are on average 6.6% of their frequencies. The fitted force constants give no imaginary phonon.", "The solution itself came to 0.99 W/(m K), as a mean over directions. That and the figures below may be far off, and count as no values. In our tests, crystals that were too anharmonic mostly came out at 0.4 to 0.9 times their measured conductivities, but CuI at 4 times. The force constants were fitted to the forces in 90 randomly displaced supercells, with Born charges found by perturbation theory with r²SCAN.", "By direction, the solution came to 1.08 W/(m K) in the plane of a and b, and 0.82 along c.", "The heat capacity is 1.19 MJ/(m³ K). In displacements as large as classical thermal motion's, the cubic forces are 31% of the harmonic ones. The strongest bonds set that figure, which says little of a loosely held atom. Over all the modes, most of which carry little heat, the phonons' widths are on average 6.6% of their frequencies. Four-phonon collisions make 17% of the scattering of those that carry the heat.", "Half of the heat is carried by phonons below 30 cm⁻¹, and nine tenths below 69, in a spectrum that reaches 271 and whose widest gap runs from 176 to 250. Half is carried by free paths of over 20 nm, in modes that hold 0.81% of the heat capacity. Half is carried by phonons that are faster than 1.7 km/s, and half by those that live longer than 8.7 ps. These medians follow whichever modes still carry the heat, so more scattering can raise them.", "By frequency, in steps of 10 cm⁻¹ from zero, the shares of the heat are 8, 24, 17, 19, 14, 6, 2, 2, 2 and 1%, with 5% above 100. By branch, counted from the lowest at each wavevector, the first 6 carry 29, 18, 30, 3, 3 and 2%, and the other 30 together 15%.", "These are the 8 modes with the largest shares of the heat on this mesh of 891 wavevectors, each with its number of equivalent wavevectors, its frequency, speed and lifetime, and their joint share: branch 3 at q = (1/9, 0, 0), ×6, 16 cm⁻¹, 3.3 km/s, 60 ps, 9.4%; branch 1 at q = (1/9, 0, 0), ×6, 8 cm⁻¹, 1.7 km/s, 140 ps, 5.9%; branch 2 at q = (1/9, 0, 1/11), ×12, 13 cm⁻¹, 1.8 km/s, 51 ps, 4.3%; branch 3 at q = (1/9, 1/9, 0), ×6, 28 cm⁻¹, 3.3 km/s, 21 ps, 2.5%; branch 3 at q = (1/9, 0, 1/11), ×12, 23 cm⁻¹, 3.2 km/s, 8.9 ps, 2.4%; branch 1 at q = (1/9, 1/9, 0), ×6, 14 cm⁻¹, 1.6 km/s, 72 ps, 1.9%; branch 3 at q = (2/9, 0, 0), ×6, 32 cm⁻¹, 3.2 km/s, 16 ps, 1.7%; branch 3 at q = (1/9, 1/9, 1/11), ×12, 33 cm⁻¹, 3.2 km/s, 8.1 ps, 1.7%. The modes nearest Γ also stand for the longer waves that the mesh misses, so their shares, and those of the lowest frequencies, depend on the mesh. The four-phonon rates are sampled at random, so the lifetime and share of a mode that is scattered mostly that way can be far off.", "It would be 22% higher without four-phonon scattering, the same with one isotope of each element, and the same by relaxation times, which treat every collision as resisting the flow. Tunnelling between modes gives 15% of it, or 0.15 W/(m K), which is left out of the shares of the heat above. Our own correction for the longest sound waves, which phono3py's mesh samples poorly, gives 10% of the conductivity. In grains of 100 nm, whose walls scatter every phonon, it is 0.76 W/(m K), or 77% as much. That includes 0.15 W/(m K) of tunnelling, which was calculated again with the walls' scattering added to the modes' widths. Of the heat in those grains, tunnelling aside, half is carried below 36 cm⁻¹ and nine tenths below 82, and the lowest three branches carry 70%. With tunnelling, the conductivity within such a grain is 0.79 W/(m K) along a, 0.79 along b and 0.70 along c. Tunnelling isn't calculated again for the mean values without four-phonon scattering and with one isotope of each element, but is held at 0.15 W/(m K).", "By the fitted force constants, the lowest optical mode at Γ is 51 cm⁻¹, with 78% of its kinetic energy on Se (52% on Se1 and 26% on Se2) and 22% on K (20% on K1); and the lowest mode of the waves that double the cell, at M, is 38 cm⁻¹, moving the atoms mostly along c, with 76% of its kinetic energy on Se (47% on Se1 and 29% on Se2) and 24% on K (16% on K1). Under 40 cm⁻¹ the fit can be off by tens of cm⁻¹, and can hide a weak instability. A mode can be low because its atoms are heavy, so these shares needn't show which atom is held most loosely.", "At 300 K its phonons are strongly damped. Heat then also shifts their frequencies, which is left out, and can change the value by a third or more.", "A separate calculation of its harmonic spectrum, by frozen waves, found no imaginary mode at its own wavevectors.", "The remaining notes are on the crystal's structure and ground state.", "At its size, the gap in r²SCAN+rVV10 is typically 20 to 40% too narrow, by our tests, and can be under half the real one."]}, "run_times": {"this_property": ["Drawing of randomly displaced supercells: 1 s on 4 vCPUs (AMD EPYC).", "r²SCAN+rVV10 single point, 94 runs: from 8 s (48 atoms, 3 k-points) to 31 s (60 atoms, 2×2×2 k-mesh) on 16 vCPUs (AMD EPYC), summing to 25 min.", "r²SCAN DFPT permittivity and Born charges with their ground state (12 atoms, 45 k-points, 96-point k-mesh for the density and further k-points of its own for the field's response): 75 s on 16 vCPUs (AMD EPYC).", "phono3py and FourPhonon, phonon Boltzmann transport with three-phonon scattering and randomly sampled four-phonon processes, after a fit of force constants to given forces (12 atoms, 891 three-phonon q-points): 2.7 min on 16 vCPUs (AMD EPYC).", "Together these used 7.7 vCPU-hours."]}}